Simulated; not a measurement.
{"formula": "LaYZn2As2O2", "space_group": "P4mm", "property": "self-trapping of a carrier as a small polaron", "of": {"carrier": "electron"}, "method": {"name": "r²SCAN supercell at one k-point, searched from several distortions in PBEsol, with the carrier's self-interaction avoided by taking its energy from an orbital of the distorted, neutral cell and its forces from a run with a twentieth of it", "program": "VASP 6.6.1, with our DFT code for the permittivities", "known_error": "In 34 cases in oxides and halides, of which only three were free holes, it agreed with measurement on whether a carrier traps itself."}, "notes": ["A starting distortion around a single atom was calculated for Y, Zn and La, and for no other element.", "Only a few of the crystal's bonds and sites were distorted, so a trap elsewhere isn't ruled out.", "The remaining notes are on the crystal's structure and ground state.", "The gap in r²SCAN is typically 20 to 30% too narrow, by our tests."], "values": {"trapping_energy_eV": 0.0}, "structure": {"cell": {"a": 4.014, "c": 9.005}, "sites": [["La", "1a", 0, 0, 0], ["Y", "1b", 0.5, 0.5, 0.2555], ["Zn", "2c", 0.5, 0, 0.6294], ["As", "1a", 0, 0, 0.456], ["As", "1b", 0.5, 0.5, 0.8042], ["O", "2c", 0.5, 0, 0.1415]], "relaxed_in": "r²SCAN", "starting_structure": "a calculated one from the Open Quantum Materials Database"}, "ground_state": {"method": "r²SCAN", "program": "our DFT code", "energy_above_hull_meV_per_atom": 10, "magnetic_order": "none"}, "notes_on_the_results": {"notes": ["The supercell has 64 atoms, and its images lie 11.4 Å apart. In that cell, at one mean-value k-point, away from Γ, VASP relaxed four starting distortions with PBEsol, in which none bound the electron, and then the likeliest of them with r²SCAN. In r²SCAN, at that k-point, the undistorted cell's lowest empty orbital is 56% on Zn, 20% on La, 14% on As and 9% on Y, counting only what lies within spheres about the atoms, which would miss much of it if it is s-like.", "No self-trapped electron was found. From the likeliest starting structure it spread too far to count as localised in both functionals, even when the forces that it exerts on the atoms were artificially increased. So the trapping energy is given as 0. A large polaron, wider than the cell, isn't ruled out."]}, "run_times": {"this_property": ["Our DFT code, r²SCAN single point (8 atoms, 64 k-points): 22 s on 4 vCPUs (Intel Xeon).", "Our DFT code, r²SCAN DFPT Γ-point phonons, permittivity and Born charges with their ground state (8 atoms, 144 k-points, 486-point k-mesh for the density and further k-points of its own for the field's response): 90 s on 16 vCPUs (Intel Xeon)."]}}